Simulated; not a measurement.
{"formula": "Sn", "space_group": "Pm-3n", "property": "orbital make-up of the electronic states", "method": {"name": "r²SCAN, with Löwdin's projections of the states", "program": "our DFT code", "known_error": "In our tests on 61 crystals, our DFT code and VASP agreed within 0.05 eV on a centre and 1 point on a share nine times in ten, but another choice of orbitals often changes a share by 10 to 60% of itself, and typically moves a centre by 0.1 eV, or by 0.3 for an early metal's d and 0.7 for a metal's p."}, "notes": ["Our DFT code projects the states on free atoms' orbitals, made orthogonal by Löwdin's method, and our own script averages over energy, so counts and shares are approximate.", "A shell's centre is the mean energy of the middle 80% of its filled states, over all its element's atoms, and its marks are the means around their 10% and 90% points. Its count includes its share of the bonds, so a formally empty shell has one too.", "Energies are from the valence-band top, and states are counted down to −17 eV. A shell may have gaps between its marks, so its centre is a mean and needn't be a level. Weight in a distant band can pull a mark far out, and the centre too.", "The shares of the highest filled and the lowest empty state are means over any states that are degenerate with them. Those within 0.3 eV can differ, since a flatter band nearby can outweigh that state.", "The rest of the states lies in shells that aren't named, such as most elements' outer s, or in no orbital, as between the atoms.", "These states are calculated without spin–orbit coupling, which would split Sn 5p."], "caution": "The crystal's structure or ground state is in some doubt; see the notes after the results.", "values": {"filled_shells": {"Sn 5s": {"electrons_per_atom": 1.4, "centre_eV": -7.03, "lower_mark_eV": -9.3, "upper_mark_eV": -3.8}, "Sn 5p": {"electrons_per_atom": 2.6, "centre_eV": -2.17, "lower_mark_eV": -6.8, "upper_mark_eV": -0.5}}, "shares_within_0.3_eV_of_the_valence_band_top_percent": {"Sn 5p": 98, "Sn 5s": 1, "the rest": 1}, "shares_within_0.3_eV_of_the_conduction_band_bottom_percent": {"Sn 5p": 48, "Sn 5s": 48, "the rest": 4}, "shares_of_the_highest_filled_state_percent": {"Sn 5p": 99, "the rest": 1}, "shares_of_the_lowest_empty_state_percent": {"Sn 5s": 52, "Sn 5p": 44, "the rest": 4}}, "structure": {"cell": {"a": 12.233}, "sites": [["Sn", "6c", 0.25, 0, 0.5], ["Sn", "16i", 0.1835, 0.1835, 0.1835], ["Sn", "24k", 0, 0.3082, 0.1169]], "relaxed_in": "r²SCAN", "starting_structure": "a calculated one from the Alexandria database"}, "ground_state": {"method": "r²SCAN", "program": "our DFT code", "energy_above_hull_meV_per_atom": 44, "magnetic_order": "none"}, "notes_on_the_results": {"notes": ["The remaining notes are on the crystal's structure and ground state.", "Another structure of this formula, a measured one (COD 9008568) in space group Fd-3m, lies 44 meV per atom below the crystal.", "At its size, the gap in r²SCAN is typically 20 to 40% too narrow, by our tests, and can be under half the real one."]}, "run_times": {"this_property": ["Our DFT code, r²SCAN single point with density of states (46 atoms, 3×3×3 k-mesh, 5×5×5 k-mesh for the density of states): 2.9 min on 16 vCPUs (Intel Xeon)."]}}